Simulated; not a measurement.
{"material": "amorphous Si₆₄C₁₇N₁₁O₈ at 2.235 g/cm³", "nominal_atomic_percent": {"C": 17.0, "N": 11.0, "O": 8.0, "Si": 64.0}, "how_its_cells_were_made": "Learned potentials (NEPs) cooled 6 melts of about 100 atoms (starting temperature 3200 to 3800 K) at 7.1 to 30 K/ps, at the stated density. Of several coolings of each, the amorphous one of lowest energy was annealed by the learned potential PET-MAD. The amorphous ones were 6 from the NEP fitted to PBEsol. VASP, in r²SCAN+rVV10 without spin, then relaxed each glass's atoms at 0 K. Springs hindered gas molecules from forming while it was hot, and O from bonding to C or H. The density is an input. So fast a quench leaves far more dangling bonds than a real film has, and the composition may really crystallise or unmix.", "cell": "Number 6 of 6. One cell's values scatter about the glass's.", "atoms_in_the_cell": {"C": 17, "N": 12, "O": 8, "Si": 65}, "structure": {"method": "A learned potential's quench, last relaxed in r²SCAN+rVV10 by our DFT code.", "cubic_cell_side_angstrom": 12.0, "positions_angstrom": {"C": [[9.98, 4.68, 8.93], [7.55, 5.58, 4.88], [0.68, 6.0, 1.01], [7.79, 5.0, 1.87], [4.61, 3.47, 11.48], [7.45, 5.46, 10.97], [8.51, 0.05, 1.06], [4.89, 0.67, 10.19], [10.25, 9.37, 7.32], [1.31, 4.76, 3.31], [11.76, 2.2, 8.12], [9.78, 2.53, 2.05], [10.23, 1.88, 10.96], [0.8, 3.01, 0.49], [9.87, 7.15, 0.19], [7.12, 5.62, 8.04], [8.72, 9.83, 11.14]], "N": [[10.38, 5.14, 3.32], [10.23, 4.55, 0.13], [7.52, 2.67, 0.07], [8.31, 0.86, 4.03], [2.3, 2.49, 9.83], [6.71, 2.96, 9.32], [10.39, 11.33, 9.41], [7.63, 8.1, 6.75], [7.81, 0.47, 10.06], [11.17, 11.34, 0.14], [11.62, 7.64, 2.68], [8.88, 7.51, 9.31]], "O": [[8.94, 7.36, 2.94], [9.86, 9.58, 1.78], [4.79, 4.0, 7.7], [0.68, 0.46, 10.19], [11.13, 8.8, 10.01], [2.07, 0.5, 7.92], [7.94, 10.08, 8.56], [0.8, 10.23, 8.36]], "Si": [[1.04, 7.84, 1.54], [2.83, 5.63, 3.97], [6.07, 0.32, 6.79], [11.28, 5.93, 11.84], [8.71, 8.71, 7.95], [0.96, 3.05, 4.07], [4.12, 3.72, 1.42], [0.48, 5.68, 7.35], [3.32, 7.49, 2.37], [7.96, 3.13, 1.75], [3.49, 4.93, 10.87], [6.28, 7.11, 11.03], [1.7, 4.46, 1.42], [4.48, 6.53, 0.46], [7.97, 6.38, 6.53], [9.68, 8.29, 10.67], [1.98, 1.39, 0.81], [10.17, 5.24, 7.05], [1.41, 3.69, 10.76], [3.68, 1.85, 10.89], [3.14, 1.95, 2.89], [7.01, 2.07, 3.74], [3.93, 5.26, 8.38], [5.81, 6.23, 4.21], [6.53, 3.66, 10.96], [6.44, 3.9, 7.83], [7.86, 11.53, 5.16], [2.65, 6.08, 6.38], [5.71, 6.77, 8.75], [4.78, 10.48, 7.66], [7.42, 3.69, 5.52], [11.23, 9.89, 8.74], [0.03, 11.71, 5.49], [10.58, 3.38, 3.54], [6.85, 9.53, 11.49], [8.75, 5.53, 0.31], [8.71, 5.77, 3.33], [9.77, 3.1, 5.72], [4.43, 7.54, 5.64], [5.22, 10.91, 9.94], [10.08, 7.98, 1.93], [10.57, 2.97, 9.4], [1.25, 1.41, 8.98], [9.4, 0.76, 2.63], [8.43, 1.29, 11.51], [4.99, 8.57, 3.65], [10.83, 2.94, 0.47], [8.69, 11.01, 9.7], [6.17, 10.67, 3.57], [6.85, 11.08, 1.36], [0.57, 11.43, 1.23], [9.99, 10.72, 6.16], [5.83, 5.31, 2.04], [11.85, 5.9, 2.77], [11.15, 0.24, 10.66], [1.82, 10.99, 7.28], [8.41, 5.8, 9.36], [6.38, 1.22, 9.23], [9.61, 10.64, 0.56], [5.03, 0.79, 4.2], [5.9, 8.43, 7.18], [0.17, 3.39, 6.63], [11.8, 5.27, 9.61], [10.62, 1.15, 6.85], [11.67, 0.19, 3.22]]}}, "density": {"method": "It's an input.", "g_per_cm3": 2.24}, "pressure": {"method": "The static pressure at that density, in r²SCAN+rVV10 by our DFT code.", "known_error": "It was within 1.5 GPa of VASP's in 19 films. It depends on the quench, and isn't a prediction of a deposited film's stress.", "gpa": -6.6}, "thermal_conductivity": {"method": "Calculated by the harmonic theory of Allen and Feldman, in r²SCAN+rVV10 without spin, by our plane-wave PAW DFT code. That relaxed the cell's atoms again at its volume, to 0.003 eV/Å, and found its force constants by perturbation theory, at 500 eV and the k-point (¼, ¼, ¼). They were interpolated to 4×4×4 wavevectors. The long-ranged forces of the Born charges are left out in this cell, where the filled and empty levels at that k-point, which may be a defect's, lie within 0.5 eV, and the levels there are smeared by 0.05 eV. A mode's diffusivity sums its couplings to the others by the heat flux, and we gave that sum's delta function a Gaussian's standard deviation of 1.3 meV, which is four spacings of the lower half of the modes. The modes have Bose–Einstein statistics, and the structure is frozen at every temperature. Anharmonicity, the long free paths of sound waves, any electrons' heat and a film's interfaces are left out.", "known_error": "It failed its check, and can read far too low. For 17 films of silicon nitride, silicon and carbon at room temperature, it gave a median 0.7 of the measured value, and 0.4 to 1.0 for eight in ten. It told them apart no better than one constant does. Hydrogenated silicon came out at a third of the measured value, and a bulk diamond-like carbon at under a tenth. Three carbon films read 0.8 to 1.5 at room temperature, and 0.4 to 0.9 at 100 K.", "cautions": ["Some of these results are doubtful; see the notes after them."], "at_300_k_w_per_m_k": 0.638, "along_x_y_and_z_at_300_k_w_per_m_k": [0.579, 0.66, 0.673], "by_temperature_w_per_m_k": {"100 K": 0.327, "150 K": 0.463, "200 K": 0.548, "250 K": 0.602, "300 K": 0.638, "400 K": 0.679, "500 K": 0.701, "600 K": 0.714}, "notes_on_the_results": {"cautions": ["In this cell, halving or doubling the Gaussian changes the value at 100 K by 11%."]}}, "notes_on_the_results": {"remarks": ["The cells that count have small voids, as 3% of their volume lies over 2.5 Å from any atom."]}, "run_times": ["r²SCAN+rVV10 relaxation, perturbation theory and Allen–Feldman sums in our DFT code (102 atoms): 655 s on 16 vCPUs (AMD EPYC)."]}